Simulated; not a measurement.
{"formula": "In2Ti3Se6", "space_group": "P-1", "property": "electric field gradients and quadrupole couplings", "method": {"name": "r²SCAN", "program": "dft", "known_error": "In our tests on 74 crystals, none a known magnet or with a U, 83 quadrupole couplings lay typically 10% from the measured ones, but small ones can be far off, and in four salts with nearly degenerate d orbitals Fe's Mössbauer splittings were mostly 1.6 to 3 times too large."}, "notes": ["The gradients are for atoms at rest. Vzz is the tensor's principal value of largest size. A coupling is the size of eQVzz/h, for the isotope's tabulated quadrupole moment Q (Stone, IAEA, INDC(NDS)-0833, 2021). A site's number counts its element's sites in the structure's order.", "Spin–orbit coupling is left out, which can move the gradients at and beside In. In our tests it moved some heavy elements' by next to nothing, and Bi's in Bi₂Se₃ by over half.", "The gradients are those of the magnetic state, whose order, uneven filling of the orbitals or slight distortion can give a site a gradient or an asymmetry that the structure's symmetry forbids. Where it makes a site's atoms differ, the largest is given. An NQR line leaves out the hyperfine field of that order, which would split it.", "The remaining notes are on the crystal's structure and ground state.", "Without a U, r²SCAN can turn an insulating sulfide or selenide with moments into a metal, as r²SCAN did GaV₄S₈ in our tests, though most such metals had no gap in HSE06 either.", "r²SCAN can give a metal moments that are too large, or that the real one lacks, and can choose the wrong order."], "caution": "Some of these results are doubtful; see the notes after them.", "structure": {"cell": {"a": 6.36, "b": 6.362, "c": 7.927, "alpha": 73.87, "beta": 82.18, "gamma": 60.26}, "sites": [["In", "2i", 0.3184, 0.834, 0.4914], ["Ti", "1a", 0, 0, 0], ["Ti", "2i", 0.3621, 0.3017, 0.9999], ["Se", "2i", 0.0019, 0.2694, 0.1881], ["Se", "2i", 0.3252, 0.0787, 0.7909], ["Se", "2i", 0.3356, 0.5933, 0.1962]], "relaxed_in": "r²SCAN", "starting_structure": "a calculated one from the Alexandria database"}, "values": {"sites": {"In": {"Vzz_1e21_V_per_m2": -3.72, "asymmetry": 0.35, "Vzz_axis": "at 35° to its shortest bond (to Se)", "isotope": "115In", "quadrupole_coupling_size_MHz": 69.5, "highest_NQR_line_MHz": 11.5}, "Ti1": {"Vzz_1e21_V_per_m2": -2.19, "asymmetry": 0.41, "isotope": "49Ti", "quadrupole_coupling_size_MHz": 13.1, "highest_NQR_line_MHz": 2.75}, "Ti2": {"Vzz_1e21_V_per_m2": -2.33, "asymmetry": 0.6, "isotope": "49Ti", "quadrupole_coupling_size_MHz": 13.9, "highest_NQR_line_MHz": 2.88}, "Se1": {"Vzz_1e21_V_per_m2": -6.53, "asymmetry": 0.93}, "Se2": {"Vzz_1e21_V_per_m2": -6.34, "asymmetry": 0.85}, "Se3": {"Vzz_1e21_V_per_m2": -6.25, "asymmetry": 0.99}}}, "ground_state": {"method": "r²SCAN", "program": "dft", "energy_above_hull_meV_per_atom": 53, "magnetic_order": "antiferromagnetic", "kind_of_order_is_decided_in_this_method": false}, "notes_on_the_results": {"notes": ["By Löwdin's projections, In's p orbital along the axis of Vzz holds 0.39 electrons, and the two across it 0.33 each on average. These counts move charge from anions to cations, so they compare only between sites with like neighbours, and to about 0.03 electron. In our tests an imbalance of under 0.2 electron followed the gradient poorly.", "At Ti1, Ti2, Se1, Se2 and Se3, a coarser mesh of k-points may change the gradient by up to a quarter, or by 0.04 × 10²¹ V/m² where it is small.", "Where the asymmetry is near 1, Vzz's sign and axis say little.", "The remaining notes are on the crystal's structure and ground state.", "The crystal's relaxation began in space group C2/m with 11 atoms in the primitive cell, and didn't keep that symmetry.", "The magnetic order is undecided, since the lowest states are too close to rank with confidence.", "Against the structure on which the magnetic orders were first compared, the lowest one's relaxation shifts atoms by up to 0.12 Å."]}, "run_times": {"this_property": ["r²SCAN single point with electric field gradients, 2 runs (22 atoms, spin-polarised): 4.9 min (192 k-points) and 24 min (392 k-points) on 16 vCPUs (Intel Xeon).", "r²SCAN single point (22 atoms, 256 k-points, spin-polarised): 15 min on 16 vCPUs (Intel Xeon).", "Together these used 12 vCPU-hours."]}}